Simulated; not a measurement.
{"formula": "BaTaSbO6", "space_group": "P-31c", "property": "elastic stiffness", "method": {"name": "r²SCAN, from the stresses under strains of about 1% with the atoms relaxed, at 0 K", "program": "dft", "known_error": "In our tests of r²SCAN on semiconductors and insulators without moments, the bulk modulus was typically 6% from the measured one (167 crystals), and the shear modulus 4%, mostly too high (57)."}, "notes": ["The constants are the independent ones, in Voigt's notation, with x along a and y in the plane of a and b.", "The first three moduli are a polycrystal's, as Hill's means of Reuss's and Voigt's bounds, and they give the sound speeds and the Debye temperature. The hydrostatic bulk modulus is a single crystal's, in the limit of zero pressure. The minimum conductivity is Cahill's estimate of what vibrations alone would carry in the same solid fully disordered, at high temperature, and isn't the crystal's.", "An elastically stable crystal can still have unstable vibrations.", "The values leave out spin–orbit coupling.", "The remaining notes are on the crystal's structure and ground state.", "In a wide-gap oxide of Ti, V, Nb, Ta, Mo or W, the gap in r²SCAN is typically 0 to 15% below the measured edge of absorption, by our tests."], "structure": {"cell": {"a": 5.363, "c": 11.422}, "sites": [["Ba", "2b", 0, 0, 0], ["Ta", "2c", "1/3", "2/3", 0.25], ["Sb", "2d", "2/3", "1/3", 0.25], ["O", "12i", -0.0006, 0.3917, 0.1524]], "relaxed_in": "r²SCAN", "starting_structure": "a calculated one from the Alexandria database"}, "values": {"bulk_modulus_GPa": 94.4, "shear_modulus_GPa": 40.1, "young_modulus_GPa": 105, "poisson_ratio": 0.31, "elastically_stable": true, "elastic_constants_GPa": {"C11": 215, "C12": 110, "C13": 50.6, "C33": 96.9, "C44": 32.6, "C15": 15.8}, "density_g_per_cm3": 6.26, "hydrostatic_bulk_modulus_GPa": 83.4, "bulk_modulus_bounds_GPa": [83.4, 105], "shear_modulus_bounds_GPa": [35.6, 44.6], "universal_anisotropy_index": 1.5, "bulk_over_shear_modulus": 2.35, "young_moduli_along_x_y_z_GPa": [135, 135, 81.1], "linear_compressibilities_along_x_y_z_per_TPa": [1.76, 1.76, 8.49], "longitudinal_sound_speed_km_per_s": 4.86, "transverse_sound_speed_km_per_s": 2.53, "mean_sound_speed_km_per_s": 2.83, "debye_temperature_K": 336, "minimum_lattice_thermal_conductivity_W_per_m_K": 0.88}, "ground_state": {"method": "r²SCAN", "program": "dft", "energy_above_hull_meV_per_atom": 42, "magnetic_order": "none"}, "run_times": {"this_property": ["r²SCAN relaxation in a fixed cell for the elastic constants, 5 runs (18 atoms, 75 k-points): from 6 s (1 step) to 19 s (5 steps) on 16 vCPUs (AMD EPYC), summing to 74 s."]}}